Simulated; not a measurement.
{"what": "The passage of one Sr atom through monolayer 1H-MoS₂ with a vacancy of one Mo and all its six S neighbours.", "series": ["Metals through monolayer 1H-MoS₂ with a vacancy of one Mo and all its six S neighbours (the metal changes)", "Sr through openings in monolayer 1H-MoS₂ (the opening changes)"], "method": "Plane-wave PAW DFT in our DFT code, with a smooth cutoff about 450 eV, Gaussian smearing of 0.01 eV, a dipole correction and a search for lower electronic states at each minimum and top. Structures, and every value that names no other method, are from r²SCAN+rVV10 on Γ alone, at its own lattice constant. The values of HSE06+rVV10, rev-vdW-DF2, RPBE are single points at those structures, and not their own minima or saddles. HSE06's rVV10 has our DFT code's own fitted damping. RPBE has no dispersion. Each value under energies includes the change that r²SCAN+rVV10 gave on a Γ-centred 3×3 k-mesh. The periodic cell is neutral, with one guest, and the sheet free-standing, with no substrate, metal film or field. Energies are static, with no zero-point or thermal terms, and with collinear spin and no spin–orbit coupling.", "search": "The learned potential PET-MAD-S 1.6 proposed the structures: it dropped the atom on up to ten spots of each face (or of one, where they're alike) and put it at 16 random places in the sheet, all within 3.8 Å of the defect's middle, and relaxed 5 ways through, of which 1 had its minima relaxed in DFT. The minima and tops given here were then relaxed in r²SCAN+rVV10, with every atom free and the cell fixed, the tops by a climbing elastic band. The atom was also dropped into the widest channel in r²SCAN+rVV10 itself. The path is the lowest over all those hops, which may be joined through copies by symmetry. Hops that looked far lower than the highest weren't climbed. No path was tried on which the atom stays behind in place of one of the sheet's, so a lower route may exist.", "lab_check": "The barriers are unchecked, as we found no measured one for a metal's passage through a known opening. Against related measurements, mostly on supported sheets or bulk crystals, r²SCAN+rVV10 missed two of our marks. Taking a top under the free atom's energy plus 0.3 eV as passable, it gave 4 of 5 reported outcomes (3 of them inferred with DFT's help), but not the only one that was blocked, Au at bilayer silica. For K on graphene it gave a binding 46% (0.46 eV) stronger, and a height just over 7% lower, than those on graphite, against marks of 25% and 7%. It met our marks on 6 bond lengths in graphene's holes (1.2% off on average; 4 are EXAFS fits of N-doped carbon powders) and on adatoms' sites and magnetism (5 of 6 right, but not Co's site).", "known_errors": "The search can miss a lower path or minimum. A second one, with other random starts and twice the effort, moved 5 of 58 random cases' barriers by over 0.1 eV: one down by 0.4 eV (53%), and four up by 8 to 14%. Another learned potential led DFT to a barrier over 0.1 eV lower in 2 of 27 (by 4 to 5%), and to such a deeper minimum in 1 of 28 (by 7% of its binding). Cells about twice as large moved 10 barriers by 0.05 eV on average (1.5% of their mean, but 45% of the smallest), and their binding energies by up to 7%, though the cases that depend most on the k-mesh weren't among them. In 4 cases VASP, on the same structures, differed by up to 0.02 eV in the barrier (at most 8%) and up to 0.13 eV in the binding energy (29% of that one).", "definitions": "A minimum counts if the guest has pulled none of the sheet's atoms from its place and lies within 4.6 Å of the defect's axis, or else only where no other was found. A landing is the lowest such one that an atom dropped from that side relaxed into, which can lie within the sheet, or at which the proposed paths stopped at over 2.1 Å from the middle on that side, if the way from there has the same top. A barrier is the path's top over that landing, so it leaves out the energy to get away again afterwards. The binding energy is the free atom's and the empty sheet's, less that of the deepest minimum that counts, which needn't lie on the path. A height is over the sheet's middle plane, as that lies about the atom. The solid metal is fcc Sr.", "empty_sheet": {"cell": "Mo26S48", "unstrained_lattice_constant_A": 3.172, "faces_are_alike": true, "widest_straight_channel_radius_to_the_nuclei_A": 3.09, "cell_moment_muB": {"r²SCAN+rVV10": 6.0, "HSE06+rVV10": 6.0, "rev-vdW-DF2": 6.0, "RPBE": 6.0}, "highest_filled_and_lowest_empty_level_from_the_upper_vacuum_eV": {"r²SCAN+rVV10": [-5.71, -5.42], "HSE06+rVV10": [-6.04, -5.33]}, "about": "This is the lowest form that was found from starts near the plain cut. One whose atoms have hopped to other sites could be lower.", "largest_move_as_the_opening_relaxed_A": 0.31}, "free_atom_moment_muB": {"r²SCAN+rVV10": 0.0, "HSE06+rVV10": 0.0, "rev-vdW-DF2": 0.0, "RPBE": 0.0}, "outcome": "In r²SCAN+rVV10 the opening holds the atom 3.9 eV more tightly than the perfect sheet does, so getting away costs more than passing.", "energies": {"barrier_from_above_eV": {"r²SCAN+rVV10": 1.35, "HSE06+rVV10": 1.09, "rev-vdW-DF2": 1.02, "RPBE": 1.31}, "binding_energy_eV": {"r²SCAN+rVV10": 5.69, "HSE06+rVV10": 5.5, "rev-vdW-DF2": 5.18, "RPBE": 4.61}, "top_over_the_free_atom_eV": {"r²SCAN+rVV10": -4.34, "HSE06+rVV10": -4.41, "rev-vdW-DF2": -4.16, "RPBE": -3.3}, "deepest_minimum_over_the_solid_metal_eV": {"r²SCAN+rVV10": -3.71}, "top_over_the_solid_metal_eV": {"r²SCAN+rVV10": -2.36}, "deepest_minimum_over_an_adatom_on_the_perfect_sheet_eV": {"r²SCAN+rVV10": -3.93, "HSE06+rVV10": -3.92, "rev-vdW-DF2": -3.87, "RPBE": -3.92}, "top_over_an_adatom_on_the_perfect_sheet_eV": {"r²SCAN+rVV10": -2.58, "HSE06+rVV10": -2.83, "rev-vdW-DF2": -2.86, "RPBE": -2.61}}, "agreement": {"barrier_from_above": "The 4 functionals span 0.33 eV (24% of r²SCAN+rVV10's value), and agree on the sign.", "binding_energy": "The 4 functionals span 1.08 eV (19% of r²SCAN+rVV10's value), and agree on the sign.", "top_over_the_free_atom": "The 4 functionals span 1.11 eV (26% of r²SCAN+rVV10's value), and agree on the sign."}, "rates": {"about": "log₁₀ of the passages a second of an atom at the upper landing, by Arrhenius's law with an assumed, and not calculated, attempt frequency of 10¹³ per second. It leaves out getting away on the far side, and the atom's leaving by easier ways.", "at_100_C": {"r²SCAN+rVV10": -5.2, "HSE06+rVV10": -1.7, "rev-vdW-DF2": -0.8, "RPBE": -4.7, "spread_in_decades": 4.5}, "at_400_C": {"r²SCAN+rVV10": 2.9, "HSE06+rVV10": 4.8, "rev-vdW-DF2": 5.4, "RPBE": 3.2, "spread_in_decades": 2.5}}, "landing_from_above": {"height_A": 1.88, "nearest_neighbours_A": {"S": [3.17, 3.17, 3.2], "Mo": [3.61, 3.61, 3.62, 3.62, 3.62, 3.62]}, "guest_hirshfeld_moment_muB": 0.04, "guest_bader_charge_e": 1.51, "largest_move_of_a_sheet_atom_A": 0.21, "cell_moment_muB": {"r²SCAN+rVV10": 4.0, "HSE06+rVV10": 0.0, "rev-vdW-DF2": 4.0, "RPBE": 4.0}, "highest_filled_and_lowest_empty_level_from_the_upper_vacuum_eV": {"r²SCAN+rVV10": [-5.28, -5.05], "HSE06+rVV10": [-5.7, -4.89]}}, "top_of_the_path": {"height_A": 0.0, "nearest_neighbours_A": {"Mo": [3.09, 3.09, 3.18, 3.18, 3.23, 3.23]}, "guest_hirshfeld_moment_muB": 0.23, "guest_bader_charge_e": 1.28, "largest_move_of_a_sheet_atom_A": 0.1, "cell_moment_muB": {"r²SCAN+rVV10": 4.0, "HSE06+rVV10": 0.0, "rev-vdW-DF2": 0.0, "RPBE": 0.0}, "highest_filled_and_lowest_empty_level_from_the_upper_vacuum_eV": {"r²SCAN+rVV10": [-5.76, -5.43], "HSE06+rVV10": [-6.05, -5.15]}, "energy_of_bending_the_sheet_alone_eV": 0.15}, "path": {"about": "From above to below, in r²SCAN+rVV10, without the finer mesh. Energies count from the landing from above, and the images' include the smearing's entropy.", "steps": [{"minimum_eV": 0.0, "height_A": 1.88, "nearest_neighbours_A": {"S": [3.17, 3.17, 3.2], "Mo": [3.61, 3.61, 3.62, 3.62, 3.62, 3.62]}}, {"hop": "climbed", "top_eV": 1.37, "images_height_A": [1.88, 1.25, 0.62, 0.0, -0.7, -1.41, -1.88], "images_eV": [0.0, 0.41, 1.08, 1.37, 1.0, 0.22, 0.0], "images_cell_moment_muB": [4.0, 4.0, 4.0, 4.0, 4.0, 4.0, 4.0]}, {"minimum_eV": 0.0, "height_A": -1.88, "nearest_neighbours_A": {"S": [3.17, 3.17, 3.2], "Mo": [3.61, 3.61, 3.62, 3.62, 3.62, 3.62]}}], "crosses_this_far_from_the_axis_A": 0.1}, "structures": {"about": "Cartesian positions in Å, from r²SCAN+rVV10, of the guest and of 24 of the sheet's atoms about its way.", "cell": [[14.276, 8.242, 0.0], [-14.276, 8.242, 0.0], [0.0, 0.0, 17.0]], "empty": ["Mo 3.09 -0.19 0.00", "S 4.68 -0.92 1.57", "S 4.68 -0.92 -1.57", "S -2.93 1.67 1.52", "S -2.93 1.67 -1.52", "Mo -1.41 2.75 0.00", "S -1.55 4.52 1.56", "S -1.55 4.52 -1.56", "Mo 1.41 2.75 0.00", "S 2.93 1.67 1.52", "S 2.93 1.67 -1.52", "S 1.55 4.52 1.56", "S 1.55 4.52 -1.56", "Mo -1.73 -2.60 0.00", "S 0.00 -3.36 1.51", "S 0.00 -3.36 -1.51", "Mo 1.73 -2.60 0.00", "S 3.16 -3.60 1.57", "S 3.16 -3.60 -1.57", "S -3.16 -3.60 1.57", "S -3.16 -3.60 -1.57", "S -4.68 -0.92 1.57", "S -4.68 -0.92 -1.56", "Mo -3.09 -0.19 0.00"], "landing_from_above": ["Sr 0.00 0.00 1.86", "Mo 3.07 -0.28 -0.02", "S 4.68 -0.95 1.56", "S 4.70 -0.97 -1.58", "S -2.76 1.59 1.54", "S -2.91 1.68 -1.54", "Mo -1.35 2.77 -0.05", "S -1.52 4.51 1.53", "S -1.54 4.55 -1.59", "Mo 1.34 2.77 -0.05", "S 2.74 1.58 1.54", "S 2.89 1.64 -1.53", "S 1.52 4.51 1.53", "S 1.54 4.55 -1.59", "Mo -1.73 -2.54 -0.05", "S 0.00 -3.16 1.54", "S 0.03 -3.33 -1.53", "Mo 1.77 -2.52 -0.02", "S 3.16 -3.58 1.56", "S 3.19 -3.59 -1.58", "S -3.15 -3.57 1.53", "S -3.17 -3.61 -1.59", "S -4.66 -0.94 1.53", "S -4.71 -0.94 -1.59", "Mo -3.07 -0.22 -0.05"], "top_of_the_path": ["Sr 0.09 -0.05 0.00", "Mo 3.17 -0.25 0.00", "S 4.73 -0.97 1.58", "S 4.73 -0.97 -1.58", "S -2.96 1.71 1.53", "S -2.96 1.71 -1.53", "Mo -1.44 2.80 0.00", "S -1.55 4.54 1.57", "S -1.55 4.54 -1.57", "Mo 1.42 2.84 0.00", "S 2.90 1.64 1.53", "S 2.90 1.64 -1.53", "S 1.55 4.56 1.58", "S 1.55 4.56 -1.58", "Mo -1.75 -2.65 0.00", "S 0.03 -3.33 1.53", "S 0.03 -3.33 -1.53", "Mo 1.80 -2.62 0.00", "S 3.20 -3.61 1.58", "S 3.20 -3.61 -1.58", "S -3.17 -3.62 1.58", "S -3.17 -3.62 -1.58", "S -4.71 -0.92 1.57", "S -4.71 -0.92 -1.57", "Mo -3.14 -0.15 0.00"]}, "run_times": ["relaxation with r²SCAN+rVV10 in our DFT code (3 atoms): 6 s on 8 vCPUs (AMD EPYC).", "starting structures, relaxed by the learned potential PET-MAD-S 1.6 (74 atoms): 49 s on 4 vCPUs (AMD EPYC).", "r²SCAN+rVV10 relaxations in our DFT code, with searches for lower electronic states, 21 runs (74 to 75 atoms): 299 to 1,547 s each on 16 vCPUs (AMD EPYC, Intel Xeon).", "a search for resting places and paths, by the learned potential PET-MAD-S 1.6 (75 atoms): 339 s on 8 vCPUs (Intel Xeon).", "r²SCAN+rVV10 climbing elastic band in our DFT code, with a search for lower electronic states at its top (75 atoms): 3,171 s on 16 vCPUs (Intel Xeon).", "single points in our DFT code, with searches for lower electronic states, by r²SCAN+rVV10, rev-vdW-DF2, RPBE, 4 runs (1 to 75 atoms): 79 to 2,282 s each on 16 vCPUs (AMD EPYC, Intel Xeon).", "HSE06+rVV10 single point in our DFT code, started from r²SCAN+rVV10's, with searches for lower electronic states, 2 runs (75 atoms): 113 to 114 s each on one H100.", "single points in our DFT code, with searches for lower electronic states, by r²SCAN+rVV10 (74 atoms): 4,200 s on 16 vCPUs (Intel Xeon).", "HSE06+rVV10 single point in our DFT code, started from r²SCAN+rVV10's, with searches for lower electronic states, 2 runs (1 to 74 atoms): 13 to 161 s each on one H200.", "r²SCAN+rVV10 relaxation of the solid metal in our DFT code (1 atoms): 110 s on 8 vCPUs (AMD EPYC)."]}